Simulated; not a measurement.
{"formula": "RbAg2SbSe4", "space_group": "I-42m", "property": "Mössbauer parameters", "of": {"nucleus": "121Sb"}, "method": {"name": "r²SCAN+rVV10", "program": "dft", "known_error": "In our tests its isomer shifts missed 16 measured ones by 0.5 mm/s on average, and its quadrupole couplings missed 83 measured ones of various elements, three of them Sb's, by 10% in the median."}, "notes": ["The parameters are for atoms at rest. Velocities are for the γ ray of 37.13 keV. The coupling is eQVzz, for the ground level's tabulated quadrupole moment Q of −543 mb (Stone, IAEA, INDC(NDS)-0833, 2021).", "The isomer shift is against InSb, from the density at the nucleus by a straight line that is fitted to the measured shifts of 16 sites. In our tests that line put InSb itself at +0.47 mm/s, and not at zero. How well it ranks similar crystals hasn't been tested.", "Spin–orbit coupling is left out, which can move the gradients at and beside Sb. In our tests it moved some heavy elements' by next to nothing, and Bi's in Bi₂Se₃ by over half.", "The remaining notes are on the crystal's structure and ground state.", "r²SCAN+rVV10 puts Cu's and Ag's filled d levels too high, so such a compound's gap is typically 0.6 to 1.1 eV too narrow, and can close."], "values": {"sites": {"Sb": {"isomer_shift_mm_per_s": 0.99, "quadrupole_coupling_mm_per_s": -0.39, "Vzz_1e21_V_per_m2": 0.88, "asymmetry": 0, "Vzz_axis": "along c"}}}, "structure": {"cell": {"a": 7.202, "c": 8.834}, "sites": [["Rb", "2a", 0, 0, 0], ["Ag", "4d", 0, 0.5, 0.25], ["Sb", "2b", 0, 0, 0.5], ["Se", "8i", 0.2007, 0.2007, 0.3378]], "relaxed_in": "r²SCAN+rVV10", "starting_structure": "a calculated one from the Alexandria database"}, "ground_state": {"method": "r²SCAN+rVV10", "program": "dft", "energy_above_hull_meV_per_atom": 34, "magnetic_order": "none"}, "notes_on_the_results": {"notes": ["By Löwdin's projections, Sb's valence shell holds 1.45 s and 2.61 p electrons, of which the p orbital along the axis of Vzz holds 0.87 electrons, and the two across it 0.87 each on average. These counts move charge from anions to cations, so they compare only between sites with like neighbours, and to about 0.03 electron. In our tests an imbalance of under 0.2 electron followed the gradient poorly. In a few test crystals an s electron was worth about −19 mm/s of shift, and a p electron +1."]}, "run_times": {"this_property": ["r²SCAN+rVV10 single point with electric field gradients (8 atoms, 192 k-points): 27 s on 4 vCPUs (Intel Xeon).", "r²SCAN+rVV10 single point (8 atoms, 192 k-points): 33 s on 4 vCPUs (Intel Xeon).", "Together these used 4.0 vCPU-minutes."]}}